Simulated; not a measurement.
{"formula": "FrZnF4", "space_group": "I4/mcm", "property": "refractive index and optical absorption", "method": {"name": "r²SCAN by independent particles, moved to HSE06's gap, without excitons, local fields, phonons or spin–orbit coupling", "program": "dft", "known_error": "We have no test on magnets, and in our tests on 54 other crystals with direct gaps over 1.2 eV, it missed the refractive index measured below the gap by 3% on average."}, "notes": ["The onsets share the error of HSE06's gap. We have no test on such magnets, and in our tests on 44 magnetic insulators of 3d metals HSE06 missed the measured gap by 0.7 eV on average.", "The remaining notes are on the crystal's structure and ground state.", "Nearly all the compounds of Fr from which the hull is built are copies of like elements' compounds, so a missing competing phase is likelier than usual.", "r²SCAN can choose the wrong magnetic order, or give one to a crystal that really has none."], "caution": "Some of these results are doubtful; see the notes after them.", "structure": {"cell": {"a": 5.698, "c": 12.566}, "sites": [["Fr", "4a", 0, 0, 0.25], ["Zn", "4d", 0, 0.5, 0], ["F", "8g", 0, 0.5, 0.1459], ["F", "8h", 0.2347, 0.7347, 0]], "relaxed_in": "r²SCAN", "starting_structure": "a guess, made by putting other elements into another crystal's structure, with its cell estimated from like compounds, by learned potentials and a fit to DFT's volumes"}, "values": {"refractive_index_at_long_wavelengths": 2.12, "electronic_permittivity": 4.48, "refractive_index_at_589_nm": 3.66, "refractive_index_at_589_nm_by_polarisation": {"across c": 3.79, "along c": 4.0}, "birefringence_at_long_wavelengths": 0.021, "birefringence_at_589_nm": 0.218, "abbe_number": null, "onset_of_direct_absorption_at_1_per_μm_eV": 1.92, "onset_above_band_gap_eV": 0.05, "onset_of_direct_absorption_at_10_per_μm_eV": 2.03, "direct_absorption_at_589_nm_per_μm": 51, "efficiency_of_an_ideal_solar_cell_0.5_μm_thick_by_direct_absorption_percent": 23.6}, "ground_state": {"method": "r²SCAN", "program": "dft", "energy_above_hull_meV_per_atom": 0, "magnetic_order": "antiferromagnetic"}, "notes_on_the_results": {"notes": ["Every transition is moved up by 1.18 eV, which makes the least direct gap 1.88 eV, as in HSE06. That is also its band gap, to within 0.02 eV.", "The transition across r²SCAN's least direct gap is weak: its Kane energy 2|p|²/m is 0.02 eV, as a mean over polarisations (0.00 across c and 0.06 along c). No transition at that point up to 3.0 eV higher has a mean Kane energy of 1 eV.", "Some polarisation reaches 1 per μm at 1.88 eV, and at 2.00 eV all of them do, a spread of 0.11 eV. By axis, it is first reached at 2.00 eV across c and 1.88 eV along c.", "Up to 9 eV, the mean ε₂, smoothed by 0.1 eV, has peaks of 13 at 2.2 eV, 3.5 at 2.9 eV and 3.4 at 4.1 eV.", "Light of 589 nm lies above the direct gap, so the index there is the real part of a complex one, which we haven't tested and which can change fast with the wavelength. The mean index doesn't rise from 656 nm to 486, where it is 3.13 and 1.19, so it has no Abbe number.", "Sunlight (AM1.5G) offers 17.7 mA/cm² above the band gap of 1.87 eV, of which a film 500 nm thick on a mirror, with no reflection at its front, absorbs 16.3. With only the radiative loss of a perfect absorber with that gap, a film's efficiency would be 23.6%. That is as uncertain as the absorption near the edge.", "The shift exceeds the gap that it corrects, so the strength of the absorption near the edge is uncertain. Where that absorption is strong, the index is uncertain too, even at long wavelengths. In a magnet one shift for all transitions is crude, and those within an ion's own shell, which colour many such crystals, are missing.", "The remaining notes are on the crystal's structure and ground state.", "The crystal's relaxation began in space group C2/c with 12 atoms in the primitive cell, and ended within 0.03 Å of the higher symmetry of space group I4/mcm.", "Where a spin is spread over several atoms, as here, the gap in r²SCAN was typically about half of HSE06's in our tests."]}, "run_times": {"this_property": ["HSE06 single point with band energies (24 atoms, 8 k-points, bands at 10 k-points, spin-polarised): 31 s on 32 vCPUs (Intel Xeon).", "r²SCAN single point with independent-particle optics, 2 runs (24 atoms, 100 k-points, spin-polarised): 44 s (1 k-point for the optics, 33 empty bands) and 24 min (82 empty bands, k·p interpolation between the k-points) on 16 vCPUs.", "Together these used 6.9 vCPU-hours."]}}